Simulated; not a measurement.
{"formula": "Ni5Pt4Cu4", "space_group": "I4/m", "property": "magnetic moments under pressure", "method": {"name": "r²SCAN, from cells of slightly less and more volume with the shape and atoms relaxed, at 0 K", "program": "dft", "known_error": "In our tests of r²SCAN on three strongly magnetic metals, the net moment's fall with pressure was within 12% of the measured one in two of them, but three times too small in YFe₂, and in 29 crystals whose d ln m/d ln V was 1 or more, another meta-GGA found no magnetic order in half, and typically differed by a factor of two in the rest."}, "notes": ["The values leave out spin–orbit coupling.", "The remaining notes are on the crystal's structure and ground state.", "r²SCAN can give a metal moments that are too large, or that the real one lacks, and can choose the wrong order."], "caution": "Some of these results are doubtful; see the notes after them.", "values": {"log_moment_slope_with_log_volume": 1.03, "hydrostatic_bulk_modulus_GPa": 209}, "structure": {"cell": {"a": 9.322, "c": 3.72}, "sites": [["Ni", "2a", 0, 0, 0], ["Ni", "8h", 0.3145, 0.4591, 0], ["Pt", "8h", 0.146, 0.2292, 0], ["Cu", "8h", 0.0778, 0.6097, 0]], "relaxed_in": "r²SCAN", "starting_structure": "a calculated one from the Alexandria database"}, "ground_state": {"method": "r²SCAN", "program": "dft", "energy_above_hull_meV_per_atom": 35, "magnetic_order": "ferromagnetic", "kind_of_order_is_decided_in_this_method": false}, "notes_on_the_results": {"notes": ["With 2% less and more volume (steps of 0.02 in ln V), and the shape and atoms relaxed, in the same magnetic order, the pressure changes by +4.40 and −3.96 GPa, which is a bulk modulus of 209 GPa. Each 1% of volume changes a by 0.36% and c by 0.28%.", "The integral of the spin density's size, which is 0.45 μB per atom, changes by −2.07% when squeezed and by +2.05% when stretched, so d ln m/d ln V is 1.03. The net moment changes by −0.088 and +0.089 μB per formula unit.", "Its elastic constants didn't settle whether the structure is mechanically stable, and these results are for it with its symmetry kept.", "The remaining notes are on the crystal's structure and ground state.", "The magnetic order is undecided, since the lowest states are too close to rank with confidence."]}, "run_times": {"this_property": ["r²SCAN relaxation in a fixed cell, 7 runs (13 atoms, 648 k-points, spin-polarised): from 20 s to 1.8 min (both of those: 1 step) on 16 vCPUs, summing to 8.2 min."]}}